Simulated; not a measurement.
{"formula": "Ca4As3", "space_group": "Pbam", "property": "point defect", "of": {"defect": "Te on As's site", "site": ["As", "4g", 0.1394, 0.8571, 0]}, "method": {"name": "HSE06 supercell at one k-point, with the atoms held where r²SCAN+rVV10 left them after a search in PBEsol, and corrected for its size", "program": "VASP 6.6.1, with our DFT code for the band gap and the permittivities, and pydefect 0.10.1 for the correction"}, "notes": ["Only the nearest neighbours are listed, so longer bonds may be left out."], "caution": "The crystal's structure or ground state is in some doubt; see the notes after the results.", "structure": {"cell": {"a": 11.48, "b": 12.018, "c": 10.346}, "sites": [["Ca", "4e", 0, 0, 0.1852], ["Ca", "4g", 0.1014, 0.2929, 0], ["Ca", "4g", 0.2261, 0.5766, 0], ["Ca", "4h", 0.1247, 0.1365, 0.5], ["Ca", "8i", 0.0938, 0.7357, 0.2725], ["Ca", "8i", 0.1762, 0.4338, 0.3235], ["As", "4f", 0, 0.5, 0.1218], ["As", "4g", 0.1394, 0.8571, 0], ["As", "4h", 0.0388, 0.5975, 0.5], ["As", "4h", 0.1354, 0.8864, 0.5], ["As", "8i", 0.1631, 0.1763, 0.2335]], "relaxed_in": "r²SCAN+rVV10", "starting_structure": "a measured one from the Crystallography Open Database"}, "values": {"host_band_gap_eV": 1.13, "stable_charges": [1, 0], "further_charges_may_be_stable": true, "transition_levels": [{"charges": "+1/0", "above_valence_band_eV": 1.04, "below_conduction_band_eV": 0.08}]}, "ground_state": {"method": "r²SCAN+rVV10", "program": "our DFT code", "energy_above_hull_meV_per_atom": 0, "magnetic_order": "none"}, "notes_on_the_results": {"notes": ["Charges from +1 to −3 were calculated, in a supercell of 56 atoms whose images lie 10.3 Å apart. There, at one mean-value k-point, away from Γ, VASP relaxed 20 defect structures with PBEsol, and then, with r²SCAN+rVV10, the best at each charge that the defect held. A relaxation stops, often at its first step in the second functional, once it is predicted to gain under 4 meV more in the first or 8 meV in the second, and that gain is counted. One that runs out of steps may have up to 50 meV left. The size correction (after Kumagai and Oba) uses a static permittivity of 18 to 24 by axis. Of three sites it is on the one that is lowest at a charge of +1, by 0.53 and 1.53 eV in PBEsol. Its other charges were started only there, and on another site its levels may differ. Of the five sites that As has, only three were calculated.", "VASP then ran HSE06 on four of the defect's structures and on the perfect cell, with the atoms held. Those are the states that were stable in r²SCAN or might become so, and the hybrid hasn't tested any other charge. The valence-band top is the perfect cell's highest level, moved by r²SCAN's step from its k-point to the true top, and the gap of 1.1 eV is HSE06's by our DFT code.", "As the Fermi level rises through the gap, the defect's charge goes from +1 to 0. (+1/0) lies 1.04 eV above the valence-band top and 0.08 eV below the conduction-band bottom. No negative state was found to be stable in the gap (but no starting structure put a second electron into the first one's distortion).", "Counting from the valence-band top, the study from r²SCAN+rVV10's energies, in the same gap, has (+1/0) at 0.86 eV. That study's energy at a charge of 0 isn't plain r²SCAN's, whose self-interaction tends to spread a carrier. The trapped electron's energy is taken from its orbital, as calculated in the same structure without that carrier.", "At a charge of +1, it has 8 Ca at 3.20 to 3.60 Å, where As had 8 Ca at 3.03 to 3.52 Å. At a charge of 0, with one unpaired electron and 70% of the atoms' spin on two As, it has 8 Ca at 3.20 to 3.61 Å, where As had 8 Ca at 3.03 to 3.52 Å.", "The remaining notes are on the crystal's structure and ground state.", "An estimate puts this formula's other structure higher. It rests on a stored DFT result in ABINIT's r²SCAN, shifted by a fit to the scale of our DFT code's r²SCAN+rVV10. Only the shift depends on a structure that a learned potential relaxed.", "At its size, the gap in r²SCAN+rVV10 is typically 20 to 40% too narrow, by our tests, and can be under half the real one."], "on_the_method": {"known_error": "Twenty donors' levels were 0.13 eV from measured ones on average, but the eight deeper than 0.1 eV were 0.3 off and the worst 1.2."}}, "run_times": {"this_property": ["Our DFT code, r²SCAN single point (56 atoms, 8 k-points): 45 s on 4 vCPUs (AMD EPYC).", "Our DFT code, r²SCAN single point (56 atoms, 36 k-points): 40 s on 16 vCPUs (AMD EPYC).", "Our DFT code, r²SCAN single point with band energies, 2 runs (56 atoms, 3×3×3 k-mesh): 30 s (bands at 8 k-points) and 70 s (bands at 42 k-points) on 16 vCPUs (AMD EPYC).", "Our DFT code, r²SCAN single point with band energies (56 atoms, 3×3×3 k-mesh, bands at 4 k-points): 80 s on 4 vCPUs (Intel Xeon 6975P-C).", "Our DFT code, HSE06 single point with band energies (56 atoms, 4 k-points, bands at 1 k-point): 35 min on 32 vCPUs (Intel Xeon).", "Our DFT code, r²SCAN DFPT Γ-point phonons, permittivity and Born charges with their ground state (56 atoms, 3×3×3 k-mesh, further k-points of its own for the field's response): 28 s on one H100 GPU.", "pydefect, finite-size charge corrections, 27 runs: 2 to 5 s each on 4 vCPUs, summing to 68 s.", "Its runs, timed or not, include those on the perfect crystal, and the semilocal search for the defect's structures."]}}